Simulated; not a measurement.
{"formula": "KHgF2", "space_group": "Pm", "property": "refractive index and optical absorption", "method": {"name": "r²SCAN by independent particles, moved to HSE06's gap, without excitons, local fields, phonons or spin–orbit coupling", "program": "dft", "known_error": "In our tests on 54 crystals with direct gaps over 1.2 eV, it missed the refractive index measured below the gap by 3% on average, while Abbe numbers were about a quarter too high, and absorption near the edge was often only half the measured."}, "notes": ["If p, d or f levels of Hg form a band edge, spin–orbit coupling mixes them, which can shrink the spread between polarisations.", "The onsets share the error of HSE06's gap. In our tests on 150 semiconductors to which it gave 1 to 4 eV, HSE06 missed the measured gap by 0.3 eV on average, and was up to about 1 eV too narrow in ionic ones.", "Coordinates of k are in the reciprocal axes of the conventional cell.", "The remaining notes are on the crystal's structure and ground state.", "The gap of a halide in r²SCAN is typically 25 to 35% too narrow, by our tests."], "structure": {"cell": {"a": 6.757, "b": 3.667, "c": 7.584, "beta": 102.83}, "sites": [["K", "1a", 0, 0, 0], ["K", "1b", 0.4332, 0.5, 0.8454], ["Hg", "1a", -0.0016, 0, 0.5268], ["Hg", "1a", 0.6656, 0, 0.2917], ["F", "1a", 0.3194, 0, 0.6113], ["F", "1a", 0.3893, 0, 0.0954], ["F", "1b", 0.03, 0.5, 0.7593], ["F", "1b", 0.7673, 0.5, 0.0871]], "relaxed_in": "r²SCAN", "starting_structure": "a calculated one from the Alexandria database"}, "values": {"refractive_index_at_long_wavelengths": 1.65, "electronic_permittivity": 2.71, "refractive_index_at_589_nm": 1.69, "refractive_index_at_589_nm_by_polarisation": {"at 28° from c": 1.57, "along b": 1.63, "at 40° from a": 1.84}, "birefringence_at_long_wavelengths": 0.228, "birefringence_at_589_nm": 0.27, "abbe_number": 22, "onset_of_direct_absorption_at_1_per_μm_eV": 4.58, "onset_above_band_gap_eV": 1.04, "onset_of_direct_absorption_at_10_per_μm_eV": 4.65, "direct_absorption_at_589_nm_per_μm": 0, "efficiency_of_an_ideal_solar_cell_0.5_μm_thick_by_direct_absorption_percent": 0.0}, "ground_state": {"method": "r²SCAN", "program": "dft", "energy_above_hull_meV_per_atom": 63, "magnetic_order": "none"}, "notes_on_the_results": {"notes": ["Every transition is moved up by 0.92 eV, which makes the least direct gap 4.58 eV, as in HSE06. The band gap in HSE06 is 3.55 eV, and without phonons nothing is absorbed between the two.", "The transition across r²SCAN's least direct gap, at the zone-boundary point k = (0.5, 0, 0), is allowed: its Kane energy 2|p|²/m is 1.71 eV, as a mean over polarisations.", "Some polarisation reaches 1 per μm at 4.58 eV, and at 5.33 eV all of them do, a spread of 0.75 eV. The first polarisation lies at 31° from a and the last along b, 90° apart.", "Up to 12 eV, the mean ε₂, smoothed by 0.1 eV, has peaks of 3.9 at 5.5 eV and 2.5 at 6.5 eV."]}, "run_times": {"this_property": ["HSE06 single point with band energies (8 atoms, 48 k-points, bands at 4 k-points): 32 s on 16 vCPUs (Intel Xeon).", "r²SCAN single point with independent-particle optics (8 atoms, 96 k-points, 48-point k-mesh for the optics, 78 bands, k·p interpolation between the k-points): 71 s on 4 vCPUs (Intel Xeon).", "r²SCAN single point with independent-particle optics (8 atoms, 96 k-points, 1 k-point for the optics, 18 empty bands): 35 s on 4 vCPUs (Intel Xeon).", "Together these used 16 vCPU-minutes."]}}